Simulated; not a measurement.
{"formula": "Ba3InSe4Br", "space_group": "I4/mcm", "property": "point defect", "of": {"defect": "In on Ba's site", "site": ["Ba", "8h", 0.1506, 0.6506, 0]}, "method": {"name": "r²SCAN+rVV10 supercell at one k-point, searched from several starting structures in PBEsol, corrected for its size, and set against HSE06's band edges", "program": "VASP 6.6.1, with our DFT code for the band edges and the permittivity, and pydefect 0.10.1 for the correction"}, "notes": ["Charges from +1 to −3 were calculated, in a supercell of 54 atoms whose images lie 9.7 Å apart. There, at one mean-value k-point, away from Γ, VASP relaxed 23 defect structures with PBEsol, and then, with r²SCAN+rVV10, the best at each charge that the defect held. A relaxation stops, often at its first step in the second functional, once it is predicted to gain under 4 meV more in the first or 8 meV in the second, and that gain is counted. One that runs out of steps may have up to 50 meV left. The size correction (after Kumagai and Oba) uses a static permittivity of 16 to 20 by axis. Of two sites it is on the one that is lowest at a charge of +1, by 0.48 eV in PBEsol. Its other charges were started only there, and on another site its levels may differ.", "The remaining notes are on the crystal's structure and ground state.", "The gap in r²SCAN+rVV10 is typically 20 to 30% too narrow, by our tests."], "caution": "Some of these results are doubtful; see the notes after them.", "structure": {"cell": {"a": 8.663, "c": 14.992}, "sites": [["Ba", "4a", 0, 0, 0.25], ["Ba", "8h", 0.1506, 0.6506, 0], ["In", "4b", 0, 0.5, 0.25], ["Se", "16l", 0.1614, 0.6614, 0.3578], ["Br", "4c", 0, 0, 0]], "relaxed_in": "r²SCAN+rVV10", "starting_structure": "a calculated one from the Open Quantum Materials Database"}, "values": {"host_band_gap_eV": 3.15, "stable_charges": [1, -1], "further_charges_may_be_stable": true, "transition_levels": [{"charges": "+1/-1", "above_valence_band_eV": 0.98, "below_conduction_band_eV": 2.17}], "formation_energy_with_fermi_level_at_valence_band_top_eV": {"+1": 0.1, "-1": 2.05}, "formation_energy_with_fermi_level_in_mid_gap_eV": 0.48, "growth_for_these_energies": {"favours_the_defect": "most", "chemical_potentials_from_elements_at_0_K_eV": {"In": 0.0, "Ba": -3.46}, "in_equilibrium_with": ["elemental In", "solid BaBr₂ from the Materials Project", "solid Ba₂In₂Se₅ from the Materials Project"]}, "opposite_growth": {"chemical_potentials_from_elements_at_0_K_eV": {"In": -1.87, "Ba": -4.65}, "in_equilibrium_with": ["solid BaBr₂ from the Materials Project", "solid BaSe from the Materials Project", "solid BaSe₃ from the Materials Project"], "adds_to_formation_energy_eV": 0.68}}, "ground_state": {"method": "r²SCAN+rVV10", "program": "our DFT code", "energy_above_hull_meV_per_atom": 0, "magnetic_order": "none"}, "notes_on_the_results": {"notes": ["Aligned by the mean electrostatic potential, HSE06's valence-band top lies 0.31 eV below r²SCAN+rVV10's, and its conduction-band bottom 0.20 eV above r²SCAN+rVV10's, whose gap is 2.64 eV with the supercell's settings. Unless it is said below, a deep level stays put while those edges move, so its depth changes by that edge's shift.", "The level (+1/−1) takes more than one electron at once, but there the charge 0 lies 0.07 eV higher with its hole self-trapped (and its self-interaction taken out), so near that a negative U isn't shown.", "At a charge of +1, it has 4 Se at 2.71 to 2.80 Å, 1 Br at 2.94 Å and 1 Ba at 3.73 Å, where Ba had 6 Se at 3.14 to 3.44 Å, 2 Br at 3.30 Å and 1 Ba at 3.69 Å (of which 2 Se are now 3.54 to 4.60 Å away and 1 Br is now 3.90 Å away), and lies 0.9 Å off the site, and 2 Se atoms have moved 0.7 to 0.9 Å towards the defect's site. At a charge of −1, it has 4 Se at 2.97 to 3.62 Å, 2 Br at 3.26 to 3.29 Å and 1 Ba at 3.52 Å, where Ba had 6 Se at 3.14 to 3.44 Å, 2 Br at 3.30 Å and 1 Ba at 3.69 Å (of which 2 Se are now 3.65 Å away). At a charge of −3, it has 4 Se at 2.67 to 3.61 Å, 2 Br at 3.25 to 3.44 Å and 1 Ba at 3.41 Å, where Ba had 6 Se at 3.14 to 3.44 Å, 2 Br at 3.30 Å and 1 Ba at 3.69 Å (of which 2 Se are now 3.72 to 3.90 Å away), and one Se atom has moved 0.8 Å away from the defect's site.", "The following capture's numbers are only for information, and aren't settled, since one of its two states is never stable. At a charge of 0 the defect can capture an electron from the conduction-band bottom, which frees 2.24 eV. The atoms then move, by 10.5 amu^½ Å in mass-weighted distance, and give 0.86 eV to phonons, so the emission peaks at 1.38 eV. Of that relaxation, 0.20 eV is the correction for the cell's size, mostly for the ions' polarisation beyond it. The motion and its forces are only those within the cell. By the forces that set off that motion, the phonons' mean energy is 11 meV, and so the Huang–Rhys factor is 77. That makes the band 0.23 eV wide at half its height in the cold, and 0.50 eV at 300 K. The two states' parabolas cross 0.55 eV up, which is the classical barrier to capture without light. Any error in HSE06's gap passes into these energies. This capture is at the level (0/−1), 0.91 eV above the valence-band top and 2.24 eV below the conduction-band bottom. That isn't among the levels above, since the state at a charge of 0 misses being stable by 0.07 eV where it comes nearest. In that state the hole traps itself. 39% of its orbital is on one In, with 29% in all on three Se nearby. The In's 2 bonds to Se, of 2.97 to 2.99 Å, change by between −0.13 and +0.33 Å, and its bond to Br, of 3.26 Å, shortens by 0.17 Å. The In moves 0.46 Å relative to those neighbours.", "At a charge of −3, but for the move of the conduction-band bottom to HSE06's, electrons are bound hardly more deeply than in the perfect crystal, if at all, and may lie on the host. So that charge isn't counted. Whether a charge more negative than −1 is stable isn't known, since that turns on an energy that this method can't give.", "These numbers aren't settled, and are only for information. With the Fermi level at the valence-band top, the formation energy came out at 5.45 eV at a charge of −2 and 8.13 eV at −3. Counted from the valence-band top, the runs put the level (−1/−3) at 3.04 eV.", "With the Fermi level at the valence-band top, the formation energy is 1.14 eV at a charge of 0. By these runs that charge is never stable.", "Br₂ is taken as no richer than at 1000 K and 1 bar, and all else is at 0 K. With the Fermi level less than 1.10 eV below the conduction-band bottom its energy is below zero, so it would form until it had pushed the Fermi level back.", "Only the nearest neighbours are listed, so longer bonds may be left out. HSE06 often makes so wide a gap too narrow, by a few tenths of an eV or, in the widest, by over 2 eV, so levels may lie further from one edge or both than is given, and one just inside the true gap may be missed. The edges' error also passes into the formation energies of charged states, and of those with a shallow or localised carrier."], "on_the_method": {"known_error": "This sort of defect wasn't checked systematically, but donors' levels deeper than 0.1 eV were 0.4 eV from measured ones on average, and anion vacancies' 0.6 eV; formation energies were 0.5 eV off for Schottky and Frenkel pairs, nearly all in halides, and a like calculation of neutral oxygen vacancies was 0.8 eV off."}}, "run_times": {"this_property": ["Our DFT code, r²SCAN single point, 2 runs (18 atoms): 13 s (16 k-points) and 21 s (75 k-points) on 4 vCPUs (AMD EPYC).", "Our DFT code, r²SCAN single point with band energies (18 atoms, 16 k-points, bands at 37 k-points): 15 s on 16 vCPUs (AMD EPYC).", "Our DFT code, r²SCAN single point with band energies, 2 runs (18 atoms, 16 k-points): 19 s (bands at 6 k-points) and 26 s (bands at 13 k-points) on 4 vCPUs (AMD EPYC).", "Our DFT code, HSE06 single point with band energies (18 atoms, 16 k-points, bands at 2 k-points): 2.0 min on 16 vCPUs (Intel Xeon).", "Our DFT code, r²SCAN single point with band energies (18 atoms, 32 k-points, bands at 4 k-points): 9 s on 4 vCPUs (AMD EPYC).", "Our DFT code, r²SCAN DFPT Γ-point phonons, permittivity and Born charges with their ground state (18 atoms, 32 k-points, further k-points of its own for the field's response): 92 s on 16 vCPUs (Intel Xeon).", "pydefect, finite-size charge corrections, 30 runs: 2 to 4 s each on 4 vCPUs (AMD EPYC), summing to 78 s.", "Its runs, timed or not, include those on the perfect crystal, and any on an element, but not those behind its hull of competing phases."]}}